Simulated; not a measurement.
{"formula": "MgCr2Se4", "space_group": "Fd-3m", "property": "surface energy and band edges", "of": {"face": "(1 1 0)", "terminations": ["Se, with Cr at 0.19 Å beneath it as cut", "MgCrSe2, with Se at 1.71 Å beneath it as cut"]}, "method": {"name": "r²SCAN on a slab, with HSE06 for the band edges that are marked so", "program": "dft"}, "notes": ["The cut breaks 9.9 Cr–Se (2.55 Å) and 2.5 Mg–Se (2.55 Å) bonds per nm², for the two new faces together.", "The slab's two sides differ, so its energy and stress are their means, and any pair of numbers is in the order of the terminations.", "The slab is bare and stoichiometric. A learned potential (PET-OMat) chose its cut and starting positions, from which r²SCAN relaxed it, with its middle held.", "The remaining notes are on the crystal's structure and ground state.", "r²SCAN can choose the wrong magnetic order, or give one to a crystal that really has none."], "caution": "Some of these results are doubtful; see the notes after them.", "values": {"mean_surface_energy_J_per_m2": null, "ionisation_energy_eV": null, "electron_affinity_eV": null}, "structure": {"origin_choice": 2, "cell": {"a": 10.717}, "sites": [["Mg", "8a", 0.125, 0.125, 0.125], ["Cr", "16d", 0.5, 0.5, 0.5], ["Se", "32e", 0.2623, 0.2623, 0.2623]], "relaxed_in": "r²SCAN", "starting_structure": "a calculated one from the Materials Project", "slab": {"atoms": 70, "thickness_A": 18.9, "surface_cell": {"a": 7.58, "b": 10.72, "gamma": 90.0}}}, "ground_state": {"method": "r²SCAN", "program": "dft", "energy_above_hull_meV_per_atom": 0, "magnetic_order": "ferromagnetic"}, "notes_on_the_results": {"notes": ["The slab, or the cell that it's set against, may not have kept the crystal's state of spins and orbitals, since the slab has under a quarter of that cell's gap. So its figures are unreliable, and none is given as a value.", "The remaining notes are on the crystal's structure and ground state.", "Without a U, the gap in r²SCAN of a compound with moments on an open d shell can be several times too narrow."], "on_the_method": {"known_error": "None applies, since it gives no value."}}, "run_times": {"this_property": ["The learned potential PET-OMat, first guess at the structure, which DFT may not use (14 atoms): 9 s on 4 vCPUs (AMD EPYC).", "The learned potential PET-OMat, screening and relaxations of candidate slabs, 3 runs (at most 96 atoms): from 2.0 min (1 face) to 5.7 min (8 faces) on 16 vCPUs, summing to 9.6 min.", "r²SCAN single point, 24 runs (spin-polarised): from 14 s (28 atoms, 30 k-points) to 30 min (84 atoms, 32 k-points, cell with vacuum) on 16 vCPUs, summing to 1.9 h.", "r²SCAN single point, 6 runs (spin-polarised): from 29 s (14 atoms, 45 k-points) to 4.6 min (14 atoms, 832 k-points) on 4 vCPUs (Intel Xeon), summing to 9.2 min.", "r²SCAN single point (140 atoms, 24 k-points, spin-polarised, cell with vacuum): 25 min on 32 vCPUs (Intel Xeon).", "r²SCAN relaxation in a fixed cell (56 atoms, 6 k-points, spin-polarised, cell with vacuum, 8 steps): 10 s on one H100 GPU.", "r²SCAN relaxation in a fixed cell, 7 runs (spin-polarised, cell with vacuum): from 79 s (42 atoms, 6 k-points, 6 steps) to 7.9 min (84 atoms, 15 k-points, 6 steps) on 16 vCPUs (Intel Xeon), summing to 31 min.", "r²SCAN single point with band energies (84 atoms, 8 k-points, bands at 17 k-points, spin-polarised, cell with vacuum): 14 min on 16 vCPUs (Intel Xeon).", "r²SCAN single point with band energies (14 atoms, 3×3×3 k-mesh, bands at 1 k-point, spin-polarised): 11 s on 4 vCPUs (Intel Xeon).", "HSE06 single point with band energies, 2 runs (14 atoms, 3×3×3 k-mesh, bands at 2 k-points, spin-polarised): 36 to 46 s each on 16 vCPUs (Intel Xeon).", "PBEsol+U single point, 6 runs (14 atoms, 2×2×2 k-mesh, spin-polarised): 5 to 24 s each on 4 vCPUs, summing to 59 s.", "PBEsol+U search for the lowest filling of the orbitals (14 atoms, 2×2×2 k-mesh, spin-polarised, light settings): 3 s on 4 vCPUs (AMD EPYC 9R45).", "HSE06 single point, 3 runs (6 k-points, spin-polarised, cell with vacuum): from 16 min (42 atoms) to 32 min (56 atoms) on 16 vCPUs (Intel Xeon), summing to 70 min.", "Together these used 78 vCPU-hours and 10 s of an H100.", "These runs were for 6 cuts of its faces together."]}}